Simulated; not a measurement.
{"formula": "C4H16N10O6Se", "space_group": "P-1", "property": "spin–orbit splittings at the band edges", "method": {"name": "r²SCAN with spin–orbit coupling", "program": "dft", "known_error": "In our tests on 11 semiconductors with no atom heavier than tellurium, r²SCAN's split-off energies were typically 5% under the measured ones (in Carrier and Wei, arXiv:cond-mat/0403409), while its gaps are usually too narrow, and its spin splittings have had only one test against measurement (Sakano et al., arXiv:1205.3005)."}, "notes": ["The bands, and so the gap, were made self-consistent with spin–orbit coupling, with no atom moved.", "The crystal has an inversion, which with time reversal keeps every level twofold, so no band's spins are split.", "Coordinates of k are in the reciprocal axes of the conventional cell.", "The remaining notes are on the crystal's structure and ground state.", "In a crystal of molecules, the gap in r²SCAN+rVV10 was typically 35 to 45% narrower than by G₀W₀ in our tests."], "structure": {"cell": {"a": 6.076, "b": 6.201, "c": 17.89, "alpha": 95.85, "beta": 99.81, "gamma": 96.73}, "sites": [["C", "2i", 0.0746, 0.2757, 0.0652], ["C", "2i", 0.2248, 0.7766, 0.026], ["C", "2i", 0.2759, 0.226, 0.4832], ["C", "2i", 0.4302, 0.7136, 0.4229], ["H", "2i", 0.0231, 0.7718, 0.1122], ["H", "2i", 0.0637, 0.7799, 0.5293], ["H", "2i", 0.0484, 0.1896, 0.3854], ["H", "2i", 0.0641, 0.0253, 0.2575], ["H", "2i", 0.1158, 0.2905, 0.1816], ["H", "2i", 0.1447, 0.6379, 0.3424], ["H", "2i", 0.2497, 0.7073, 0.9079], ["H", "2i", 0.2745, 0.1923, 0.2919], ["H", "2i", 0.2398, 0.2941, 0.6006], ["H", "2i", 0.315, 0.7039, 0.6908], ["H", "2i", 0.3644, 0.337, 0.1457], ["H", "2i", 0.4037, 0.9558, 0.7191], ["H", "2i", 0.3901, 0.7007, 0.3066], ["H", "2i", 0.465, 0.8102, 0.1213], ["H", "2i", 0.4351, 0.2163, 0.9651], ["H", "2i", 0.491, 0.1971, 0.4007], ["O", "2i", 0.0182, 0.2335, 0.7957], ["O", "2i", 0.1099, 0.1742, 0.2842], ["O", "2i", 0.1694, 0.4251, 0.6827], ["O", "2i", 0.3295, 0.597, 0.8276], ["O", "2i", 0.4202, 0.829, 0.6839], ["O", "2i", 0.4447, 0.2131, 0.7739], ["N", "2i", 0.0387, 0.7709, 0.0556], ["N", "2i", 0.0671, 0.1924, 0.4435], ["N", "2i", 0.1548, 0.262, 0.0012], ["N", "2i", 0.1574, 0.7498, 0.9492], ["N", "2i", 0.1928, 0.3102, 0.1362], ["N", "2i", 0.3162, 0.6627, 0.3512], ["N", "2i", 0.3446, 0.735, 0.4855], ["N", "2i", 0.3373, 0.2588, 0.5604], ["N", "2i", 0.4363, 0.8117, 0.0634], ["N", "2i", 0.4664, 0.2303, 0.4561], ["Se", "2i", 0.2396, 0.3668, 0.7711]], "relaxed_in": "r²SCAN+rVV10", "starting_structure": "a measured one from the Crystallography Open Database"}, "values": {"r²SCAN_gap_without_the_coupling_eV": 3.35, "r²SCAN_gap_with_the_coupling_eV": 3.35, "valence_top_at": "near k = (0.5, 0, −0.33)", "conduction_bottom_at": "Γ", "valence_spin_splitting_meV": 0, "valence_spin_splitting_coefficient_α_eV_Å": 0, "conduction_spin_splitting_meV": 0, "conduction_spin_splitting_coefficient_α_eV_Å": 0}, "ground_state": {"method": "r²SCAN+rVV10", "program": "dft", "energy_above_hull_meV_per_atom": 175, "magnetic_order": "none"}, "notes_on_the_results": {"notes": ["Without the coupling, neither edge is a threefold level that lies clear of the other bands, so no split-off energy is given."]}, "run_times": {"this_property": ["r²SCAN single point, 2 runs (74 atoms): 13 s (16 k-points) and 30 s (60 k-points) on 16 vCPUs (Intel Xeon).", "r²SCAN single point with band energies, 3 runs (74 atoms, 16 k-points): from 31 s (bands at 29 k-points) to 47 s (bands at 81 k-points) on 16 vCPUs (Intel Xeon), summing to 2.0 min.", "r²SCAN+SOC single point with band energies (74 atoms, 16 k-points, with a search for the band edges over many further k-points): 45 s on 16 vCPUs (Intel Xeon).", "Together these used 55 vCPU-minutes."]}}